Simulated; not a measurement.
{"formula": "BaZn2As2", "space_group": "Pnma", "property": "a U for most anions' p and metals' d shells, and the gap", "method": {"name": "ACBN0, starting from the crystal as relaxed in r²SCAN", "program": "Octopus 16.4; Quantum ESPRESSO 7.5", "run_in": "PBEsol+U by ACBN0", "as_run": ["Octopus calculated a U, less its J, for each shell below, from its own orbitals and occupations by ACBN0, self-consistently in PBEsol, without spin or spin–orbit coupling and with no atom moved."], "by_quantity": ["band gap: PBEsol with ACBN0's U's"], "in_general": "ACBN0 gives most anions' p shells and most metals' filled or filling d shells a U, from their Hartree–Fock energy, self-consistently in PBEsol without spin–orbit coupling. Its orbitals aren't orthogonalised, which can change gaps by 1 eV. A magnet starts from its ground state's order, and its orbitals' states aren't searched. On 67 crystals, four magnetic, our tests missed measured gaps by 0.5 eV on average, and by up to 2.4. Octopus calculates the U's and the bands, and Quantum ESPRESSO checks the gap with the same U's. Our own scripts read the gaps from them."}, "notes": ["Octopus calculated a U, less its J, for each shell below, from its own orbitals and occupations by ACBN0, self-consistently in PBEsol, without spin or spin–orbit coupling and with no atom moved.", "The band edges were sought on the k-mesh, and at the ground state's own edges and nearest valleys."], "values": {"band_gap_by_ACBN0_in_eV": 0.69, "mean_U_of_the_most_electronegative_anion's_p_shell_by_ACBN0_in_eV": 2.9}, "structure": {"cell": {"a": 10.032, "b": 4.246, "c": 10.874}, "sites": [["Ba", "4c", 0.247, 0.25, 0.3262], ["Zn", "4c", 0.048, 0.25, 0.6172], ["Zn", "4c", 0.099, 0.25, 0.0505], ["As", "4c", 0.3504, 0.25, 0.0399], ["As", "4c", 0.4788, 0.25, 0.6595]], "relaxed_in": "r²SCAN", "starting_structure": "a measured one from the Crystallography Open Database"}, "notes_on_the_results": {"notes": ["Hubbard U: Zn1 3d 12.29, Zn2 3d 11.94, As1 4p 2.81 and As2 4p 2.93 eV. No other shell gets one. A state counts towards a U by its share on that shell, so the U is smaller, often by half, where the shell's band mixes with another.", "Band gap: those U's give 0.69 eV (Quantum ESPRESSO, which checks it, gives 0.70 eV). It is direct. In plain PBEsol, on the same structure, the gap is 0.19 eV."]}, "run_times": {"this_calculation": ["Octopus, PBEsol ACBN0 self-consistent DFT+U ground state with a second run without U (20 atoms, 16 k-points, 26×60×64 real-space grid): 67 min on 32 vCPUs (Intel Xeon)."]}}